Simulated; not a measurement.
{"film": "amorphous In–Ga oxide (In:Ga = 3:1)", "defect": "none", "method": "Plane-wave PAW DFT in VASP 6.6.1, with the potentials In_d, Ga_d_GW, Zn, O and H, at 450 eV, in a periodic amorphous cell of about 72 metal atoms, made self-consistent at the one k-point (¼, ¼, ¼). Each run begins with a rough one in PBEsol, which in a charged cell gives a BRMIX warning, as it starts from neutral atoms. Every run is a single point at a structure that r²SCAN relaxed in our DFT code, in a cell that a learned potential had quenched. r²SCAN and LAK are meta-GGAs, and HSE06 is a screened hybrid. A shift is a core electron's binding energy, as XPS sees it, less its element's mean in the perfect cell. An initial-state shift has no hole, and is that of the depth of r²SCAN's 1s level, for the metals too. A shift with the hole comes from the cost in total energy of taking an electron from one atom's O 1s, In 3d, Ga 2p or Zn 2p shell and out of the cell, while the valence electrons relax, without spin, and the atoms and the other core electrons are held. That cost less the 1s level's depth is set against its mean over eight O, or two atoms of that metal, drawn at random from the perfect cell, and the difference is added to the initial-state shift. So a cell's drawn atoms of one element have the same mean shift in every method, and the methods' agreement on the metals is partly by construction. The crystals were relaxed in r²SCAN in VASP, and then run likewise. In, Ga and Zn count as bonded to O within 2.65, 2.35 and 2.5 Å, and to H within 2.45, 2.2 and 2.25, and H to O within 1.3.", "film's_making": "The film is modelled by 8 cubic, periodic and stoichiometric cells of 180 atoms, with no surface and no hydrogen of their own. A learned potential cooled each from a melt, at 10 K/ps from 1,900 to 700 K, at no pressure. r²SCAN relaxed the cells to zero pressure, though a cube keeps a shear stress of about 1 GPa, and aged them: it put a vacancy (neutral, and +2) or a proton at each O, or a hydride beside each metal atom, relaxed, undid that and relaxed again, and kept any form that was over 0.04 eV lower with no O–O or metal–metal bond. A wider search can still find lower ones. A sputtered or ALD film isn't made so, and its structure may differ.", "known_errors": "An initial-state shift can have the wrong sign beside a defect: in our first 450 or so defects, r²SCAN's hole added 0.4 to 1.0 eV at a hydroxyl, and took 0.3 to 1.0 eV from a metal with trapped electrons, 0.2 ± 0.1 from a hydride's metal and 0.1 ± 0.2 from an O beside a vacancy. Beside a charged defect that was alone, with no free carriers, the shifts would be roughly 0.2 eV higher for each positive charge and lower for each negative one, which can be 100% of them, and that isn't added. The few drawn atoms leave the zero of the shifts with a hole unsure by about 0.04 eV, or 8% of a shift of 0.5 eV. In five defects' cells, a cutoff of 600 eV or four k-points moved r²SCAN's shifts by at most 0.01 eV, or 2% of their mean size. Between gases, such shifts were within about 5% of those of PySCF with all electrons, though each metal had only two or three gases. No larger cell was tried, and no second code has repeated a film.", "lab_check": "Against hydroxyls' measured O 1s shifts in eight crystalline hydroxides and oxyhydroxides, r²SCAN's were 14% (0.16 eV) off on average, mostly too small, which passes our bar of 25%. LAK's and HSE06's were 12% off. In amorphous InGaZnO₄, ZnGa₂O₄ and ZnAl₂O₄, seven separations of O 1s from a metal's line, less the same in that metal's own oxide, were 92% (0.23 eV) off in r²SCAN, which misses that bar, though the sources themselves scatter by 0.1 to 0.3 eV. The shifts of metal–metal bonds in GaSe and InSe had the right sign and were 33% too small, but are too few for a test. No shift at a vacancy or a hydride was checked.", "series": "XPS shifts: perfect cells of amorphous In–Ga oxide (In:Ga = 3:1)", "cell": {"name": "cell 1", "atoms": "In54 Ga18 O108", "side_Å": 13.27, "film's_density_g/cm³": 6.51}, "atoms": [{"line": "In 3d of atom 12", "neighbours": "O at 2.05, 2.12, 2.16, 2.18 and 2.23 Å; nearest metal Ga at 2.99 Å", "initial-state_shift_in_r²SCAN_eV": 0.17, "shift_with_the_hole_eV": {"r²SCAN": 0.16, "LAK": 0.15, "HSE06": 0.16}}, {"line": "In 3d of atom 26", "neighbours": "O at 2.05, 2.13, 2.14, 2.25, 2.31 and 2.31 Å; nearest metal Ga at 3.14 Å", "initial-state_shift_in_r²SCAN_eV": 0.2, "shift_with_the_hole_eV": {"r²SCAN": 0.22, "LAK": 0.22, "HSE06": 0.22}}, {"line": "Ga 2p of atom 58", "neighbours": "O at 1.87, 1.91, 1.98, 1.99 and 2.02 Å; nearest metal Ga at 3.03 Å", "initial-state_shift_in_r²SCAN_eV": -0.21, "shift_with_the_hole_eV": {"r²SCAN": -0.19, "LAK": -0.19, "HSE06": -0.19}}, {"line": "Ga 2p of atom 63", "neighbours": "O at 1.88, 1.90, 1.93, 1.95 and 2.12 Å; nearest metal In at 3.05 Å", "initial-state_shift_in_r²SCAN_eV": -0.31, "shift_with_the_hole_eV": {"r²SCAN": -0.33, "LAK": -0.33, "HSE06": -0.33}}, {"line": "O 1s of atom 99", "neighbours_(and_how_many_O_each_metal_has)": "In at 2.12 Å (5 O), In at 2.14 Å (5 O), In at 2.16 Å (6 O), In at 2.34 Å (7 O)", "initial-state_shift_in_r²SCAN_eV": -0.09, "shift_with_the_hole_eV": {"r²SCAN": -0.18, "LAK": -0.2, "HSE06": -0.18}}, {"line": "O 1s of atom 116", "neighbours_(and_how_many_O_each_metal_has)": "In at 2.13 Å (6 O), In at 2.16 Å (6 O), In at 2.16 Å (6 O), In at 2.18 Å (6 O)", "initial-state_shift_in_r²SCAN_eV": 0.28, "shift_with_the_hole_eV": {"r²SCAN": 0.27, "LAK": 0.27, "HSE06": 0.27}}, {"line": "O 1s of atom 122", "neighbours_(and_how_many_O_each_metal_has)": "In at 2.11 Å (6 O), In at 2.12 Å (5 O), In at 2.25 Å (5 O), In at 2.26 Å (6 O)", "initial-state_shift_in_r²SCAN_eV": 0.35, "shift_with_the_hole_eV": {"r²SCAN": 0.19, "LAK": 0.18, "HSE06": 0.2}}, {"line": "O 1s of atom 125", "neighbours_(and_how_many_O_each_metal_has)": "Ga at 1.83 Å (4 O), In at 2.11 Å (5 O), In at 2.19 Å (6 O)", "initial-state_shift_in_r²SCAN_eV": 0.5, "shift_with_the_hole_eV": {"r²SCAN": 0.58, "LAK": 0.6, "HSE06": 0.58}}, {"line": "O 1s of atom 155", "neighbours_(and_how_many_O_each_metal_has)": "Ga at 1.91 Å (4 O), Ga at 1.98 Å (4 O), In at 2.23 Å (5 O), In at 2.27 Å (5 O)", "initial-state_shift_in_r²SCAN_eV": 0.92, "shift_with_the_hole_eV": {"r²SCAN": 0.95, "LAK": 0.97, "HSE06": 0.96}}, {"line": "O 1s of atom 156", "neighbours_(and_how_many_O_each_metal_has)": "In at 2.13 Å (7 O), In at 2.14 Å (5 O), In at 2.16 Å (6 O), In at 2.32 Å (6 O)", "initial-state_shift_in_r²SCAN_eV": -0.19, "shift_with_the_hole_eV": {"r²SCAN": -0.25, "LAK": -0.27, "HSE06": -0.27}}, {"line": "O 1s of atom 159", "neighbours_(and_how_many_O_each_metal_has)": "Ga at 1.86 Å (4 O), Ga at 1.90 Å (4 O), In at 2.14 Å (6 O)", "initial-state_shift_in_r²SCAN_eV": 0.18, "shift_with_the_hole_eV": {"r²SCAN": 0.41, "LAK": 0.42, "HSE06": 0.38}}, {"line": "O 1s of atom 167", "neighbours_(and_how_many_O_each_metal_has)": "Ga at 2.00 Å (5 O), In at 2.09 Å (5 O), In at 2.14 Å (6 O), In at 2.18 Å (5 O)", "initial-state_shift_in_r²SCAN_eV": 0.3, "shift_with_the_hole_eV": {"r²SCAN": 0.29, "LAK": 0.27, "HSE06": 0.31}}], "initial-state_shifts_of_all_its_atoms_in_r²SCAN_eV": {"In": {"atoms": 54, "standard_deviation": 0.31, "least": -0.62, "most": 0.77, "mean_by_neighbours,_where_three_or_more_have_them": {"the 20 with 5 O": 0.04, "the 31 with 6 O": -0.06}}, "Ga": {"atoms": 18, "standard_deviation": 0.28, "least": -0.62, "most": 0.57, "mean_by_neighbours,_where_three_or_more_have_them": {"the 8 with 4 O": 0.09, "the 10 with 5 O": -0.07}}, "O": {"atoms": 108, "standard_deviation": 0.36, "least": -0.89, "most": 1.24, "mean_by_neighbours,_where_three_or_more_have_them": {"the 26 with In2Ga": -0.12, "the 7 with In2Ga2": 0.43, "the 14 with In3": -0.28, "the 18 with In3Ga": 0.16, "the 33 with In4": 0.0, "the 7 with InGa2": -0.08}}}, "mean_binding_energy_of_O_1s_less_a_metal_line's,_less_the_same_in_its_crystalline_oxide_eV": {"In 3d, against In₂O₃": {"r²SCAN": 0.0, "LAK": 0.0, "HSE06": -0.01}, "Ga 2p, against β-Ga₂O₃": {"r²SCAN": -0.46, "LAK": -0.46, "HSE06": -0.43}}, "mean_seconds_for_one_hole_on_16_vCPUs,_with_the_last_two_starting_from_r²SCAN's_orbitals": {"the start in PBEsol": 280, "r²SCAN": 418, "LAK": 662, "HSE06": 2460}, "run_times": ["r²SCAN ground state, with core levels and field gradients, in VASP (180 atoms): 640 s on 16 vCPUs (Intel Xeon).", "single points with a core hole in r²SCAN, then LAK, then HSE06, in VASP, 12 runs (180 atoms): 2,284 to 6,413 s each on 16 vCPUs (AMD EPYC, Intel Xeon).", "LAK ground state, with core levels and field gradients, in VASP (180 atoms): 821 s on 16 vCPUs (Intel Xeon).", "HSE06 ground state, with core levels and field gradients, in VASP (180 atoms): 3,583 s on 16 vCPUs (AMD EPYC)."]}